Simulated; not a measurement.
{"formula": "Ba2MnZrS5", "space_group": "Cmc2_1", "property": "altermagnetism and spin splitting", "method": {"name": "r²SCAN+rVV10", "program": "dft", "known_error": "Its classing of a given order agreed with a second analysis for all 137 antiferromagnets in our tests, so it is as sure as the calculated order and structure."}, "notes": ["The remaining notes are on the crystal's structure and ground state.", "Without a U, the gap in r²SCAN+rVV10 of a compound with moments on an open d shell can be several times too narrow.", "r²SCAN+rVV10 can choose the wrong magnetic order, or give one to a crystal that really has none."], "values": {"is_altermagnet": false, "largest_spin_moment_within_a_sphere_μB": 4.01, "best_other_order_less_best_altermagnet_meV_per_magnetic_atom": -49}, "structure": {"cell": {"a": 4.003, "b": 17.737, "c": 12.677}, "sites": [["Ba", "4a", 0, 0.1101, 0], ["Ba", "4a", 0, 0.1279, 0.3745], ["Mn", "4a", 0, 0.4409, 0.2395], ["Zr", "4a", 0, 0.2081, 0.6681], ["S", "4a", 0, 0.0614, 0.6382], ["S", "4a", 0, 0.2867, 0.0357], ["S", "4a", 0, 0.3079, 0.3062], ["S", "4a", 0, 0.3472, 0.6835], ["S", "4a", 0, 0.5004, 0.4025]], "relaxed_in": "r²SCAN+rVV10", "starting_structure": "a calculated one from the Alexandria database"}, "ground_state": {"method": "r²SCAN+rVV10", "program": "dft", "energy_above_hull_meV_per_atom": 30, "magnetic_order": "antiferromagnetic"}, "notes_on_the_results": {"notes": ["In the calculated order, spins are opposed in all of the Mn–Mn pairs at 4.00 Å. The real crystal's pattern can be another.", "It isn't an altermagnet, since a translation takes one spin's atoms to the other's, which makes the two spins' bands the same at every k-point. Of the orders that were searched, the best altermagnet lies 49 meV per Mn higher. That compares the best order of each sort on the structure and k-points of the search's rougher runs, and so leaves out what each gains by relaxing."]}}